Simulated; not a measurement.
{"formula": "Mn2Fe", "space_group": "I4/mmm", "property": "relaxed structure and formation energy", "method": {"name": "r²SCAN", "program": "dft", "known_error": "On magnetic metals in our tests, it missed measured formation enthalpies by 0.08 eV per atom and volumes by 2% on average. Its competing phases and elements may have used any of our builds. Put on one zero, their energies agreed within 0.13 meV per atom in nine of ten, but about one magnetic run in fifty ended in another state."}, "notes": ["A learned potential took the relaxation's first steps, and DFT finished it. No distortion of lower symmetry was looked for, except any that an order of spins or orbitals brings, so the crystal may be unstable against one.", "The hull is built from a list of measured and predicted phases of these elements, in the same method. Most of those were relaxed by a learned potential and then loosely by DFT, which in a few left the potential's cell as it was.", "In our tests the cohesive energies of 22 transition metals missed by 0.4 eV per atom on average, and a compound carries its elements' errors in proportion.", "The states at the Fermi level are averaged over about 0.1 eV.", "The formation energy is relative to antiferromagnetic δ-Mn (lower in r²SCAN than its usual form) and ferromagnetic bcc Fe.", "r²SCAN puts the magnetic metals Cr, Fe and Co too low in energy beside many of their compounds, so one that has been made can seem unstable, most of all where that element is among its competing phases. In our tests, the formation energies of CoSb, Co₂P, Zr₂Co, HfCo₂, FeGe, FeSi and Cr₃Si lay about 0.1 to 0.2 eV per atom above measured ones, but those of Pt's alloys with Cr or Fe (CrPt₃, FePt, FePt₃ and Fe₃Pt) lay about as far below.", "r²SCAN can give a metal moments that are too large, or that the real one lacks, and can choose the wrong order.", "r²SCAN's large moments on Mn made several metals' volumes over 5% too large in our tests."], "caution": "Some of these results are doubtful; see the notes after them.", "structure": {"cell": {"a": 2.666, "c": 11.543}, "sites": [["Mn", "4e", 0, 0, 0.3366], ["Fe", "2a", 0, 0, 0]], "relaxed_in": "r²SCAN", "before_relaxation": {"source": "a calculated one from the Alexandria database", "space_group": "I4/mmm", "cell": {"a": 2.457, "c": 10.839}, "sites": [["Mn", "4e", 0, 0, 0.3365], ["Fe", "2a", 0, 0, 0]]}}, "values": {"formation_energy_eV_per_atom": 0.084, "energy_above_hull_meV_per_atom": 84, "cohesive_energy_eV_per_atom": 3.62, "band_gap_eV": 0.0, "states_at_fermi_level_per_eV_per_atom": 0.93, "unenhanced_sommerfeld_coefficient_mJ_per_K2_per_mol_of_atoms": 2.19, "density_g_per_cm3": 6.71, "volume_Å3_per_atom": 13.68, "magnetic_order": "antiferromagnetic", "kind_of_order_is_decided_in_this_method": true, "net_moment_μB_per_formula_unit": 0.0, "dimensions_of_bonding": 3, "is_polar": false, "nearest_neighbours_Å": {"Fe–Fe": 2.67, "Mn–Mn": 2.67}, "neighbours": {"Mn": "8 Mn (4 at 2.67 and 4 at 2.75 Å) and 4 Fe at 2.67 Å [cuboctahedron]", "Fe": "4 Fe at 2.67 Å and 8 Mn at 2.67 Å [cuboctahedron]"}, "lowest_mixture_of_other_formulas": [{"formula": "Mn", "share_of_atoms": 0.667}, {"formula": "Fe", "share_of_atoms": 0.333}], "energy_above_that_mixture_meV_per_atom": 84}, "notes_on_the_results": {"notes": ["In a separate calculation of its elastic constants at 0 K, a strain lowered the structure's energy, so it came out mechanically unstable. These values are for it undistorted.", "Another structure of this formula, one from Alexandria in space group I4/mmm too but with its atoms arranged differently, lies 33 meV per atom below the crystal. That structure has a formation energy of 0.050 eV per atom and 13.0 Å³ per atom, and is listed with 6 atoms in its primitive cell. On its own mesh of k-points, that structure's gap is zero in r²SCAN."]}, "run_times": {"relaxation_and_ground_state": ["The learned potential PET-OMat, first guess at the structure, which DFT may not use (3 atoms): 13 s on 4 vCPUs (AMD EPYC).", "r²SCAN single point, 19 runs (spin-polarised): from 5 s (3 atoms, 243 k-points) to 39 s (3 atoms, 1,600 k-points, light settings) on 4 vCPUs (Intel Xeon), summing to 6.4 min.", "r²SCAN relaxation, 2 runs (3 atoms, 1,125 k-points, spin-polarised): 14 s (2 steps) and 42 s (11 steps) on 4 vCPUs (Intel Xeon).", "r²SCAN relaxation, 4 runs (spin-polarised): from 7 s (6 atoms, 484 k-points, 7 steps) to 41 s (6 atoms, 450 k-points, 20 steps) on 16 vCPUs, summing to 84 s.", "r²SCAN single point with band energies (6 atoms, 1,014 k-points, bands at 241 k-points, spin-polarised): 16 s on 16 vCPUs (Intel Xeon).", "Together these used 57 vCPU-minutes."]}}